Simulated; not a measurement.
{"formula": "MnPaI6", "space_group": "C2/m", "property": "one free layer's structure and bands, and the energy to peel it off the crystal", "method": {"name": "r²SCAN+U+rVV10 (U = 1.7 eV on Mn), with HSE06 for the gap that is marked so", "program": "dft", "known_error": "Layers with moments or a Hubbard U are all but untested against measurement, and in our tests of r²SCAN+rVV10 on others its exfoliation energies lay within the wide scatter of measurements for three crystals and 35% under the one measurement for a fourth, the gaps of 11 monolayers were on average a fifth narrower than tunnelling spectra give on a substrate (which itself narrows them), and the ionisation energies of three dichalcogenides were within 0.15 eV of the usual values on a substrate, so that with the narrow gaps their affinities came out 0.4 to 0.6 eV too large, while wide-gap BN's ionisation energy was 1.5 eV too small. Those tests were all without HSE06."}, "notes": ["Here k is in the reciprocal vectors of the layer's cell.", "The f electrons may fill other orbitals in each run in HSE06 or with spin–orbit coupling, which isn't checked, so those gaps are less sure.", "The layer's gap and levels depend on the Hubbard U, and on the program: in our tests on three such layers, two programs' gaps differed by 0.03 to 0.5 eV.", "The layer's other figures leave out spin–orbit coupling.", "The free layer keeps the order of spins that it has within the crystal, and no other was tried.", "The shortest contact between the crystal's layers is I–I.", "The layer was relaxed with about 14 Å of vacuum between its images, keeping its symmetry, and wasn't tested for distortions or unstable vibrations. Its cell is converged to about 0.3% by its stress, with any steps made between relaxations in fixed cells.", "The space group and the ground state are the bulk crystal's, as are the sizes of the errors in the later notes, though their warnings about the method hold for the layer too.", "The remaining notes are on the crystal's structure and ground state.", "Few compounds of Pa have been made, so a missing competing phase is likelier than usual.", "A partly filled 5f shell has several states in r²SCAN, and a calculation can end in one that is up to 0.1 eV per atom above the lowest, with another gap and another ranking of the magnetic orders.", "r²SCAN puts the filled 5f levels of protactinium too high and the empty ones too low, so the real gap may be much wider than r²SCAN's, as it was by 1.5 to 2 eV in our tests of three dioxides.", "With spin–orbit coupling a gap in r²SCAN+U+rVV10 is usually too narrow, so it needn't be nearer the real one than the gap without.", "r²SCAN+U+rVV10 can choose the wrong magnetic order, or give one to a crystal that really has none."], "caution": "Some of these results are doubtful; see the notes after them.", "values": {"exfoliation_energy_meV_per_Å2": 13.3, "exfoliation_energy_meV_per_atom": 84, "layer_band_gap_eV": 1.07, "layer_gap_is_direct": null, "layer_least_direct_gap_within_one_spin_eV": 1.07, "layer_least_direct_gap_at": "a point near k = (0.31, −0.31)", "layer_band_gap_hse06_eV": 3.0, "layer_band_gap_with_spin_orbit_eV": 0.9, "layer_ionisation_energy_eV": 5.31, "layer_electron_affinity_eV": 4.24, "layer_magnetic_order": "ferromagnetic", "layer_net_moment_μB_per_formula_unit": 6.0, "layer_thickness_between_outermost_nuclei_Å": 4.2, "layer_strain_when_freed_percent": {"least": -0.3, "greatest": 0.1}, "layer_spacing_in_the_crystal_Å": 6.39, "shortest_contact_between_layers_Å": 4.2}, "structure": {"free_layer": {"layer_group_in_its_standard_setting": "cmmm", "cell": {"a": 7.293, "b": 7.293, "gamma": 109.37}, "columns": ["element", "x", "y", "height_Å", "moment_within_its_sphere_μB"], "atoms": [["Mn", 0.0, 0.0, 0.0, 4.62], ["Pa", 0.5, 0.5, 0.0, 1.06], ["I", 0.238, 0.238, -2.1, 0.0], ["I", 0.762, 0.762, -2.1, 0.0], ["I", 0.2489, 0.7511, 0.0, -0.01], ["I", 0.7511, 0.2489, 0.0, -0.01], ["I", 0.238, 0.238, 2.1, 0.0], ["I", 0.762, 0.762, 2.1, 0.0]], "relaxed_in": "r²SCAN+U+rVV10 (U = 1.7 eV on Mn)"}, "bulk_crystal": {"cell": {"a": 7.305, "b": 12.788, "c": 7.31, "beta": 109.58}, "sites": [["Mn", "2a", 0, 0, 0], ["Pa", "2d", 0, 0.5, 0.5], ["I", "4i", 0.2509, 0, 0.7524], ["I", "8j", 0.2361, 0.1639, 0.2396]], "relaxed_in": "r²SCAN+U+rVV10 (U = 1.7 eV on Mn)", "starting_structure": "a calculated one from the Alexandria database"}}, "ground_state": {"method": "r²SCAN+U+rVV10", "program": "dft", "energy_above_hull_meV_per_atom": 30, "magnetic_order": "ferromagnetic", "kind_of_order_is_decided_in_this_method": false}, "notes_on_the_results": {"notes": ["The layer's gap comes out indirect, with its valence top at k = (0.5, 0) and its conduction bottom at a point near k = (0.31, −0.31), but by under 0.1 eV, too little for the method to settle.", "In HSE06, by the DFT code, at the same positions and without spin–orbit coupling, the layer's gap is 3.00 eV. The crystal's gap in HSE06 is 2.98 eV.", "In the DFT code's r²SCAN+U+rVV10, the layer's gap is 0.90 eV with spin–orbit coupling and 1.07 eV without. The run with the coupling was started with the spins along the layer's normal.", "The layer keeps about the crystal's gap, which suggests that its f electrons fill the same orbitals. If they don't, the exfoliation energy may be far off.", "The remaining notes are on the crystal's structure and ground state.", "The ground state's moments on protactinium are the spins alone, without the orbital moments that spin–orbit coupling brings. The real moments on protactinium, and their order, may be quite different, or they may vanish.", "The magnetic order is undecided, since the lowest states are too close to rank with confidence."]}, "run_times": {"this_property": ["r²SCAN+U+rVV10 single point, 3 runs (8 atoms, 80 k-points, spin-polarised): 61 to 69 s each on 16 vCPUs (Intel Xeon), summing to 3.2 min.", "r²SCAN+U+rVV10 single point, 2 runs (8 atoms, 16 k-points, spin-polarised, cell with vacuum): 1.7 to 2.1 min each on 4 vCPUs (Intel Xeon).", "r²SCAN+U+rVV10 relaxation in a fixed cell, 5 runs (8 atoms, 16 k-points, spin-polarised, cell with vacuum): from 43 s to 1.8 min (both of those: 4 steps) on 16 vCPUs, summing to 5.6 min.", "r²SCAN+U+rVV10 single point with band energies, 5 runs (8 atoms, spin-polarised, cell with vacuum): from 22 s (16 k-points, bands at 20 k-points) to 1.8 min (8 k-points, bands at 15 k-points) on 16 vCPUs, summing to 3.5 min.", "HSE06 single point with band energies, 2 runs (8 atoms, 9 k-points, bands at 7 k-points, spin-polarised, cell with vacuum): 3.9 to 4.0 min each on 32 vCPUs (AMD EPYC).", "HSE06 single point with band energies, 2 runs (8 atoms, 3×3×3 k-mesh, bands at 3 k-points, spin-polarised): 4.0 to 4.3 min each on 16 vCPUs (Intel Xeon).", "PBEsol+U single point, 4 runs (8 atoms, spin-polarised): from 16 s to 93 s (both of those: 8 k-points) on 4 vCPUs (Intel Xeon), summing to 2.5 min.", "PBEsol+U search for the lowest filling of the orbitals, 2 runs (8 atoms, spin-polarised, light settings): 2.0 min (8 k-points) and 5.8 min (4 k-points, cell with vacuum) on 4 vCPUs (Intel Xeon).", "r²SCAN+U+rVV10+SOC single point with band energies, 2 runs (8 atoms, 8 k-points, cell with vacuum): 3.5 min (with a search for the band edges over many further k-points) and 4.0 min (bands at 15 k-points) on 16 vCPUs (Intel Xeon).", "Together these used 13 vCPU-hours."]}}